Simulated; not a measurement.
{"formula": "CuAuF5", "space_group": "P-1", "property": "infrared spectrum", "method": {"name": "r²SCAN, from the harmonic vibrations at Γ and the Born charges, with those charges from Berry phases, and with the electronic permittivity in HSE06", "program": "dft", "known_error": "In our tests of r²SCAN on 200 measured infrared and Raman lines of 41 crystals, half of the frequencies were within 1.6% and nine in ten within 7%, soft ones worst, but no intensity was compared with a measurement; none of those tests was on a magnet."}, "notes": ["In our tests HSE06's electronic permittivity was 5% below the measured one in MnO, and 7 to 25% below PBEsol+U's in four oxides.", "By symmetry, the optical modes are 6Ag, seen in Raman spectra alone; and 12Au, seen in infrared spectra alone.", "The lines are at their harmonic, transverse frequencies. Stability away from Γ wasn't calculated. Intensities are areas, averaged over directions and for a mole of the formula as it's written. A relative one has the largest as 100, and is null where symmetry forbids the line. Only the main shares of the kinetic energy are given. A line with no motion named may still stretch bonds.", "The values leave out spin–orbit coupling.", "The remaining notes are on the crystal's structure and ground state.", "r²SCAN can choose the wrong magnetic order, or give one to a crystal that really has none."], "caution": "Some of these results are doubtful; see the notes after them.", "values": {"infrared_active_lines": 12, "strongest_line_cm-1": 566, "its_intensity_km_per_mol": 474, "total_intensity_km_per_mol": 1483, "highest_polar_longitudinal_frequency_cm-1": 667, "lines": [{"frequency_cm-1": 109, "symmetry": "Au", "relative_intensity": 0, "raman_active": false, "kinetic_energy": "Cu 54%, Au 28%, F 18%"}, {"frequency_cm-1": 128, "symmetry": "Ag", "relative_intensity": null, "raman_active": true, "kinetic_energy": "F 100%"}, {"frequency_cm-1": 133, "symmetry": "Ag", "relative_intensity": null, "raman_active": true, "kinetic_energy": "F 100%"}, {"frequency_cm-1": 136, "symmetry": "Au", "relative_intensity": 2, "raman_active": false, "kinetic_energy": "F 56%, Cu 28%, Au 16%"}, {"frequency_cm-1": 149, "symmetry": "Au", "relative_intensity": 3, "raman_active": false, "kinetic_energy": "F 45%, Cu 37%, Au 19%"}, {"frequency_cm-1": 200, "symmetry": "Au", "relative_intensity": 24, "raman_active": false, "kinetic_energy": "F 56%, Cu 43%"}, {"frequency_cm-1": 205, "symmetry": "Ag", "relative_intensity": null, "raman_active": true, "kinetic_energy": "F 100%"}, {"frequency_cm-1": 213, "symmetry": "Au", "relative_intensity": 11, "raman_active": false, "kinetic_energy": "F 73%, Cu 22%"}, {"frequency_cm-1": 220, "symmetry": "Au", "relative_intensity": 7, "raman_active": false, "kinetic_energy": "F 85%"}, {"frequency_cm-1": 224, "symmetry": "Au", "relative_intensity": 10, "raman_active": false, "kinetic_energy": "F 79%, Cu 15%"}, {"frequency_cm-1": 235, "symmetry": "Ag", "relative_intensity": null, "raman_active": true, "kinetic_energy": "F 100%"}, {"frequency_cm-1": 292, "symmetry": "Au", "relative_intensity": 7, "raman_active": false, "kinetic_energy": "F 86%", "motion": "stretches Cu–F"}, {"frequency_cm-1": 310, "symmetry": "Au", "relative_intensity": 4, "raman_active": false, "kinetic_energy": "F 73%, Cu 18%", "motion": "stretches Cu–F"}, {"frequency_cm-1": 505, "symmetry": "Ag", "relative_intensity": null, "raman_active": true, "kinetic_energy": "F 100%", "motion": "stretches Au–F"}, {"frequency_cm-1": 533, "symmetry": "Ag", "relative_intensity": null, "raman_active": true, "kinetic_energy": "F 100%", "motion": "stretches Au–F"}, {"frequency_cm-1": 566, "symmetry": "Au", "relative_intensity": 100, "raman_active": false, "kinetic_energy": "F 84%", "motion": "stretches Au–F"}, {"frequency_cm-1": 577, "symmetry": "Au", "relative_intensity": 94, "raman_active": false, "kinetic_energy": "F 85%", "motion": "stretches Au–F"}, {"frequency_cm-1": 595, "symmetry": "Au", "relative_intensity": 51, "raman_active": false, "kinetic_energy": "F 81%, Cu 17%", "motion": "stretches Cu–F"}]}, "structure": {"cell": {"a": 3.718, "b": 4.991, "c": 5.494, "alpha": 89.95, "beta": 83.06, "gamma": 71.27}, "sites": [["Cu", "1a", 0, 0, 0], ["Au", "1g", 0, 0.5, 0.5], ["F", "1d", 0.5, 0, 0], ["F", "2i", 0.1414, 0.6356, 0.1831], ["F", "2i", 0.1768, 0.7737, 0.6598]], "relaxed_in": "r²SCAN", "starting_structure": "a measured one from the Crystallography Open Database"}, "ground_state": {"method": "r²SCAN", "program": "dft", "energy_above_hull_meV_per_atom": 0, "magnetic_order": "antiferromagnetic"}, "notes_on_the_results": {"notes": ["The second strongest line, at 577 cm⁻¹, is 94% as strong as the strongest, so a small error could make them change places.", "The Born charges, as means over directions and each element's atoms, are 2.46 for Cu, 2.28 for Au and −0.95 for F.", "The remaining notes are on the crystal's structure and ground state.", "Without a U, the gap in r²SCAN of a compound with moments on an open d shell can be several times too narrow."]}, "run_times": {"this_property": ["r²SCAN finite-difference Γ-point phonons with their ground state (14 atoms, 150 k-points, spin-polarised): 30 min on 16 vCPUs (AMD EPYC).", "r²SCAN single point with Berry-phase polarisation, 22 runs (14 atoms, 252 k-points, spin-polarised): 75 s to 4.0 min each on 16 vCPUs, summing to 55 min.", "HSE06 single point (14 atoms, 48 k-points, spin-polarised): 37 s on 16 vCPUs (AMD EPYC).", "HSE06 DFPT permittivity and Born charges with their ground state (14 atoms, 48 k-points, spin-polarised): 12 min on 32 vCPUs (AMD EPYC).", "Together these used 29 vCPU-hours."]}}